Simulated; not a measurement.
{"film": "organosilicate glass (SiCOH) with one methyl group to each Si", "guest": "Ir", "charge": "0", "method": "Plane-wave PAW DFT in our DFT code, at Γ, in fixed periodic cells with one added atom of the guest. Many starts were proposed by a learned potential, and r²SCAN found every structure here, with a cutoff of 330 eV, coarse grids and a held total spin. Energies are single points at those structures, with a free spin and the program's search for lower electronic states, in r²SCAN, r²SCAN+rVV10 and PBEsol at 570 eV, and in HSE06 and DD-PBE0 at 510 eV. (The cutoffs are smooth, and the program's warnings quote their upper ends, 10% higher.) Another method may prefer another site, spin or path than r²SCAN's. DD-PBE0 is PBE0 with 1/ε∞ of exact exchange, here 0.47. A full shell with a wide gap was tested for a magnetic state only in r²SCAN. There is no spin–orbit coupling, and no thermal or zero-point term. A cell's highest filled and lowest empty Kohn–Sham levels are given where they lie at the guest, shifted for its images, which can put them outside the gap.", "cells": "The film is modelled by 5 periodic cells, with no surface, which were chosen from 12 for a low energy and a wide gap. Each was built from chosen groups, with no dangling bond, by Wooten, Winer and Weaire's bond switching on our own rough springs, at a chosen 1.3 g/cm³, so its chemistry is assumed, and a deposited film has more defects. The learned potential PET-MAD-S 1.6 then relaxed each, with or without a brief anneal, and kept whichever of 70 or more local disturbances lowered it, and r²SCAN+rVV10 relaxed it to zero stress. This record uses 3 of them.", "check_against_measurements": "This film and charge haven't been checked. In the method's main check, which it missed, singly charged ions' barriers in SiO₂ and As₂Se₃ were about a quarter too low. Six looser comparisons were from 56% too low to 31% too high, and four disputed or doubtful measurements were missed by factors of 2 to 9.", "known_errors": "Cells' barriers scatter by a median 21% of their mean. A missed chain leaves a barrier too high, and a missed site too low. Searched twice as hard from another seed, 11 barriers under 2.8 eV moved by a mean of 7% (37% at worst). Higher ones are usually too high: 11 moved by a mean of 12% (39% at worst), mostly downwards. The RPA, at r²SCAN's structures, differed from 113 full shells' barriers by a mean of 4%, and VASP's r²SCAN from 14 barriers by 1%. In cells four times as large, 9 barriers at charge +1 moved by a mean of 1.4%, and 3 other saddles weren't found again. Real films have rarer and deeper traps, and other defects, than a few small cells do.", "film_alone": {"atoms_in_a_cell": {"Si": 22, "C": 22, "O": 33, "H": 66}, "density_g_per_cm3": 1.5, "r²SCAN_permittivity_at_Γ_as_a_median_of_three_cells": {"static": 3.07, "optical": 2.14}, "gap_at_Γ_eV": {"r²SCAN": 6.06, "r²SCAN+rVV10": 5.91, "PBEsol": 5.47, "HSE06": 6.88, "DD-PBE0": 9.55}}, "definitions": "A cell's barrier is the highest top on the lowest chain of hops found that takes the guest from its lowest site to a site at least 10 Å away, and counts from the lowest site. The search, in r²SCAN, pulled the guest from the low sites in many directions, ran elastic bands between some of them, converged the saddles that mattered, and relaxed to both sides of each. The other methods were run only at the first site and r²SCAN's one or two highest tops, so they can miss their own highest. It's that atom's own barrier, with no field and no other defect. The charge is the whole cell's, and the barrier has no correction for its images. The film's strain energy is that of its atoms as they stand, with the guest taken away, over the untouched film. Its lasting change compares the last site with the first, each emptied and relaxed. Two of the film's atoms count as bonded up to 0.33 Å over their covalent radii's sum, unless both are Si, Ge, B or P and they share two or more N, O or C neighbours. A bond is listed as broken or made only if their distance also changes by over 0.5 Å, and a metal's contacts with metals, Si or Ge aren't listed.", "this_charge's_mean_energy_over_the_stablest_at_mid-gap_eV": {"r²SCAN": 0.0, "HSE06": 0.0}, "mean_barrier_eV": {"r²SCAN": 2.38, "r²SCAN+rVV10": 2.38, "PBEsol": 2.25, "HSE06": 2.36, "DD-PBE0": 2.28}, "methods_spread_percent_of_r²SCAN's": 5, "methods_agree_on_the_cells'_order": false, "rates": {"about": "log₁₀ of the rate a second of such a move, from each method's mean barrier, with an assumed prefactor of 10¹³ a second, no field, and the film and the charge unchanged. An error of 0.2 eV is 1.5 powers of ten at 400 °C.", "100 °C": {"r²SCAN": -19.1, "r²SCAN+rVV10": -19.1, "PBEsol": -17.4, "HSE06": -18.9, "DD-PBE0": -17.8, "r²SCAN's_slowest_and_fastest_cells": [-21.7, -15.7]}, "400 °C": {"r²SCAN": -4.8, "r²SCAN+rVV10": -4.8, "PBEsol": -3.8, "HSE06": -4.7, "DD-PBE0": -4.1, "r²SCAN's_slowest_and_fastest_cells": [-6.2, -2.9]}}, "by_cell": {"cell 1": {"search": "271 pulls (47 of them drawing together atoms of the film that had lost a bond) and 19 bands met 229 sites and 13 converged saddles, in 17,249 force calls, of which the last 4,692 gained little or nothing.", "barrier_eV": {"r²SCAN": 2.12, "r²SCAN+rVV10": 2.15, "PBEsol": 2.09, "HSE06": 2.25, "DD-PBE0": 2.34}, "r²SCAN": {"lowest_site": {"film's_bonds_changed": {"broken": {"Si–C": 1}}, "neighbours_Å": "C 2.00, Si 2.21, O 2.28, O 2.59", "guest's_Bader_charge_e": -0.43, "cell's_moment_μB": 1.0, "guest's_Hirshfeld_moment_μB": 0.89, "highest_filled_level": {"over_the_film's_valence_edge_eV": 2.14, "share_on_the_guest": 0.84}, "lowest_empty_level": {"over_the_film's_valence_edge_eV": 3.6, "share_on_the_guest": 0.79}, "film's_strain_energy_eV": 4.43, "atoms_within_3.6_Å_of_the_guest_xyz": "C 0.19 -0.95 -1.74; Si -1.28 -1.59 0.85; O 0.45 1.16 1.91; H -0.71 -0.63 -2.30; H 1.08 -0.58 -2.27; O 1.11 2.33 -0.26; H 0.18 -2.04 -1.75; Si 0.47 2.67 1.21; O -2.49 -0.94 1.77; O -0.49 -2.57 1.92; O -2.01 -2.63 -0.19; H 2.99 -0.51 1.43; Si 1.45 0.47 3.06; H 0.07 1.61 -3.10; O -1.04 3.20 1.06"}, "highest_top": {"distance_from_the_lowest_site_Å": 9.7, "film's_bonds_changed_since_then": {"broken": {"C–H": 2}, "made": {"Si–C": 1}}, "neighbours_Å": "H 1.53, H 1.56, C 1.99, H 2.10", "guest's_Bader_charge_e": 0.3, "cell's_moment_μB": 1.0, "guest's_Hirshfeld_moment_μB": 0.16, "highest_filled_level": {"over_the_film's_valence_edge_eV": 2.18, "share_on_the_guest": 0.62}, "lowest_empty_level": {"over_the_film's_valence_edge_eV": 3.6, "share_on_the_guest": 0.18}, "film's_strain_energy_eV": 9.24, "atoms_within_3.6_Å_of_the_guest_xyz": "H 1.31 0.52 0.60; H 0.76 -1.35 0.20; C -0.77 0.10 1.83; H -1.30 0.03 -1.65; H -1.38 -0.79 2.01; H -0.07 0.18 2.66; H -2.18 -1.34 -0.86; C -1.98 -0.84 -1.81; O -2.56 1.71 0.42; Si -1.92 1.57 1.91; C 1.24 1.37 -2.54; H 0.28 1.22 -2.99; H 1.27 2.29 -1.99; O 0.37 -2.13 -2.52; H 2.10 -0.37 2.65; H -0.94 -3.29 0.05; H 2.48 -2.40 -0.40"}, "hops": [{"top_eV": 1.91, "top_is": "the highest point of a pull or a band, as no saddle converged", "neighbours_at_the_top_Å": "H 1.68, H 1.79", "next_site_eV": 1.0, "neighbours_there_Å": "H 1.54, H 2.01, C 2.06", "guest_moves_Å": 3.8, "film's_largest_move_Å": 2.7, "lesser_sites_passed": 5}, {"top_eV": 1.81, "top_is": "the highest point of a pull or a band, as no saddle converged", "neighbours_at_the_top_Å": "H 1.71, H 2.06, Si 2.50, Si 2.57", "next_site_eV": 0.33, "neighbours_there_Å": "C 2.00, Si 2.25, O 2.38", "guest_moves_Å": 2.0, "film's_largest_move_Å": 3.3, "lesser_sites_passed": 1}, {"top_eV": 0.91, "neighbours_at_the_top_Å": "H 1.61, C 2.04, Si 2.27", "next_site_eV": 0.22, "neighbours_there_Å": "H 1.53, C 2.03, C 2.11, Si 2.30", "guest_moves_Å": 0.6, "film's_largest_move_Å": 2.9, "lesser_sites_passed": 1}, {"top_eV": 1.78, "top_is": "the highest point of a pull or a band, as no saddle converged", "neighbours_at_the_top_Å": "H 1.57, H 1.89, H 2.17", "next_site_eV": 0.88, "neighbours_there_Å": "H 1.54, H 1.98, C 2.00, H 2.10, H 2.28", "guest_moves_Å": 4.0, "film's_largest_move_Å": 3.9, "lesser_sites_passed": 3}, {"top_eV": 1.77, "top_is": "the highest point of a pull or a band, as no saddle converged", "neighbours_at_the_top_Å": "H 1.53, H 1.84, C 2.03, H 2.27", "next_site_eV": 0.97, "neighbours_there_Å": "H 1.54, H 1.85, C 2.03, H 2.12", "guest_moves_Å": 1.9, "film's_largest_move_Å": 3.3, "lesser_sites_passed": 1}, {"top_eV": 2.12, "top_is": "the highest point of a pull or a band, as no saddle converged", "neighbours_at_the_top_Å": "H 1.53, H 1.56, C 1.99, H 2.10", "next_site_eV": 1.37, "neighbours_there_Å": "H 1.53, H 1.54, H 1.84, C 2.04, O 2.39", "guest_moves_Å": 2.2, "film's_largest_move_Å": 2.0}], "film's_bonds_changed_at_the_end": {"broken": {"C–H": 2}, "made": {"Si–C": 1}}, "lasting_change_in_the_film_eV": 0.0}}, "cell 2": {"search": "281 pulls (87 of them drawing together atoms of the film that had lost a bond) and 12 bands met 250 sites and 14 converged saddles, in 18,481 force calls, of which the last 4,449 gained little or nothing.", "barrier_eV": {"r²SCAN": 2.57, "r²SCAN+rVV10": 2.57, "PBEsol": 2.37, "HSE06": 2.42, "DD-PBE0": 2.28}, "r²SCAN": {"lowest_site": {"film's_bonds_changed": {"broken": {"Si–C": 1, "C–H": 1}}, "neighbours_Å": "H 1.52, C 2.05, C 2.12, Si 2.26", "guest's_Bader_charge_e": -0.19, "cell's_moment_μB": 1.0, "guest's_Hirshfeld_moment_μB": 0.53, "highest_filled_level": {"over_the_film's_valence_edge_eV": 2.36, "share_on_the_guest": 0.4}, "lowest_empty_level": {"over_the_film's_valence_edge_eV": 3.53, "share_on_the_guest": 0.46}, "film's_strain_energy_eV": 8.44, "atoms_within_3.6_Å_of_the_guest_xyz": "H -1.02 -0.70 0.89; C 1.35 -1.04 1.13; C -1.57 -0.28 -1.39; Si -0.51 1.67 1.44; H 2.20 -0.36 1.27; H 1.67 -1.88 0.50; H -2.07 0.69 -1.48; H 1.01 -1.41 2.10; H -2.32 -0.99 -1.02; O 1.88 1.15 -1.84; O -1.59 2.64 0.69; O 0.85 2.55 1.68; Si -0.84 -0.80 -2.99; H -0.53 2.85 -1.47; O -1.11 1.34 2.93; O 0.17 -2.06 -2.72"}, "highest_top": {"distance_from_the_lowest_site_Å": 3.4, "film's_bonds_changed_since_then": {"made": {"Si–C": 1, "C–H": 1}}, "neighbours_Å": "H 1.59, H 1.78, H 2.16, H 2.22", "guest's_Bader_charge_e": 0.07, "cell's_moment_μB": 1.0, "guest's_Hirshfeld_moment_μB": 0.84, "highest_filled_level": {"over_the_film's_valence_edge_eV": 2.63, "share_on_the_guest": 0.73}, "lowest_empty_level": {"over_the_film's_valence_edge_eV": 3.92, "share_on_the_guest": 0.64}, "film's_strain_energy_eV": 2.67, "atoms_within_3.6_Å_of_the_guest_xyz": "H -1.52 0.46 0.03; H 1.49 -0.53 0.82; H 0.89 -0.45 -1.92; C -1.79 -0.39 -1.18; H -0.38 -0.20 2.17; H -1.52 -1.44 -1.33; C 2.40 0.21 0.65; H -1.58 0.16 -2.10; H 1.78 1.11 -1.82; C 1.35 0.38 -2.49; H 2.88 0.00 -0.30; H -1.37 2.49 -0.87; C -0.54 0.44 3.07; H 0.55 0.87 -3.05; H -0.50 -3.19 -0.20; H -1.21 1.25 2.76; Si 2.39 2.01 1.15; H 3.01 -0.29 1.42; O 1.63 2.95 0.08"}, "hops": [{"top_eV": 1.86, "top_is": "the highest point of a pull or a band, as no saddle converged", "neighbours_at_the_top_Å": "H 1.63, H 1.79", "next_site_eV": 0.19, "neighbours_there_Å": "H 1.53, C 2.07, C 2.13, Si 2.27, O 2.40", "guest_moves_Å": 1.9, "film's_largest_move_Å": 3.9, "lesser_sites_passed": 1}, {"top_eV": 2.08, "top_is": "the highest point of a pull or a band, as no saddle converged", "neighbours_at_the_top_Å": "H 1.56, H 1.94, C 2.02, O 2.61", "next_site_eV": 0.93, "neighbours_there_Å": "H 1.54, C 2.09, C 2.17, Si 2.32, O 2.51", "guest_moves_Å": 3.0, "film's_largest_move_Å": 3.6}, {"top_eV": 1.27, "neighbours_at_the_top_Å": "H 1.55, H 1.91, C 2.06, O 2.54", "next_site_eV": 1.08, "neighbours_there_Å": "H 1.55, H 2.03, C 2.06, H 2.10, H 2.23, O 2.61", "guest_moves_Å": 1.3, "film's_largest_move_Å": 1.6}, {"top_eV": 2.57, "neighbours_at_the_top_Å": "H 1.59, H 1.78, H 2.16, H 2.22", "next_site_eV": 0.97, "neighbours_there_Å": "H 1.53, H 1.95, C 1.99", "guest_moves_Å": 2.1, "film's_largest_move_Å": 2.1}, {"top_eV": 2.2, "top_is": "the highest point of a pull or a band, as no saddle converged", "neighbours_at_the_top_Å": "H 1.52, H 2.02, C 2.12, H 2.16", "next_site_eV": 1.25, "neighbours_there_Å": "H 1.54, H 1.93, C 2.03, H 2.18, H 2.19, H 2.27", "guest_moves_Å": 4.1, "film's_largest_move_Å": 4.8, "lesser_sites_passed": 2}, {"top_eV": 2.21, "neighbours_at_the_top_Å": "H 1.53, C 2.02, H 2.13, H 2.31", "next_site_eV": 1.87, "neighbours_there_Å": "H 1.55, H 1.97, C 2.03, O 2.26", "guest_moves_Å": 1.8, "film's_largest_move_Å": 2.0}], "film's_bonds_changed_at_the_end": {"broken": {"C–H": 1}, "made": {"Si–C": 1, "C–H": 1}}, "lasting_change_in_the_film_eV": 0.0}}, "cell 3": {"search": "152 pulls (27 of them drawing together atoms of the film that had lost a bond) and 7 bands met 160 sites and 10 converged saddles, in 10,076 force calls, of which the last 4,684 gained little or nothing.", "barrier_eV": {"r²SCAN": 2.46, "r²SCAN+rVV10": 2.42, "PBEsol": 2.3, "HSE06": 2.41, "DD-PBE0": 2.24}, "r²SCAN": {"lowest_site": {"film's_bonds_changed": {"broken": {"Si–C": 1, "C–H": 1}}, "neighbours_Å": "H 1.53, C 2.08, C 2.12, Si 2.25, O 2.35", "guest's_Bader_charge_e": -0.15, "cell's_moment_μB": 1.0, "guest's_Hirshfeld_moment_μB": 0.57, "highest_filled_level": {"over_the_film's_valence_edge_eV": 2.35, "share_on_the_guest": 0.4}, "lowest_empty_level": {"over_the_film's_valence_edge_eV": 3.61, "share_on_the_guest": 0.49}, "film's_strain_energy_eV": 8.51, "atoms_within_3.6_Å_of_the_guest_xyz": "H 0.71 -1.06 0.85; C 0.67 1.23 1.53; C 0.46 -1.26 -1.64; Si -1.51 -1.35 0.98; O -0.76 1.81 -1.29; H -0.44 -1.06 -2.24; H -0.13 1.98 1.67; H 1.28 -0.73 -2.14; H 1.57 1.74 1.16; H 0.89 0.77 2.48; H 2.58 -0.95 1.34; O -2.63 -1.68 -0.18; Si -2.40 2.05 -1.01; O -0.97 -2.79 1.53; O -2.31 -0.78 2.29; O -3.14 0.68 -1.34; H -2.60 1.89 1.44"}, "highest_top": {"distance_from_the_lowest_site_Å": 7.8, "film's_bonds_changed_since_then": {"broken": {"C–H": 1}, "made": {"Si–C": 1, "C–H": 1}}, "neighbours_Å": "H 1.55, H 1.85, H 2.02, C 2.06", "guest's_Bader_charge_e": 0.15, "cell's_moment_μB": 1.0, "guest's_Hirshfeld_moment_μB": 0.82, "highest_filled_level": {"over_the_film's_valence_edge_eV": 2.45, "share_on_the_guest": 0.71}, "lowest_empty_level": {"over_the_film's_valence_edge_eV": 3.72, "share_on_the_guest": 0.66}, "film's_strain_energy_eV": 4.53, "atoms_within_3.6_Å_of_the_guest_xyz": "H 0.46 0.75 -1.28; H -1.72 -0.13 0.67; H -0.70 -1.29 -1.39; C 1.89 0.79 -0.20; C -1.48 -0.94 1.49; H 1.83 1.89 -0.15; H -1.22 -0.39 2.40; H 2.46 0.57 -1.12; C -1.48 -1.02 -2.17; H -1.73 1.87 1.40; Si -0.68 -2.57 1.19; H -2.32 -0.49 -1.72; H -0.98 -0.38 -2.90; O 0.85 -2.87 0.79; Si 2.84 0.15 1.23; H -2.51 -1.33 1.62; O 2.09 0.50 2.63; H -1.79 1.77 -2.29; O 3.07 -1.46 1.12"}, "hops": [{"top_eV": 1.18, "neighbours_at_the_top_Å": "H 1.54, C 1.96, H 2.17, C 2.22, Si 2.34, Si 2.48, O 2.57", "next_site_eV": 0.51, "neighbours_there_Å": "H 1.56, C 1.86, Si 2.22, O 2.39", "guest_moves_Å": 3.0, "film's_largest_move_Å": 3.5, "lesser_sites_passed": 5}, {"top_eV": 2.0, "neighbours_at_the_top_Å": "H 1.62, H 1.69, O 2.52", "next_site_eV": 0.87, "neighbours_there_Å": "H 1.55, H 1.94, C 2.04, H 2.19, O 2.34", "guest_moves_Å": 1.8, "film's_largest_move_Å": 2.4, "lesser_sites_passed": 2}, {"top_eV": 1.97, "top_is": "the highest point of a pull or a band, as no saddle converged", "neighbours_at_the_top_Å": "H 1.53, H 1.92, C 2.08, O 2.61", "next_site_eV": 0.3, "neighbours_there_Å": "C 1.99, Si 2.21, O 2.32", "guest_moves_Å": 2.9, "film's_largest_move_Å": 2.5, "lesser_sites_passed": 5}, {"top_eV": 1.54, "top_is": "the highest point of a pull or a band, as no saddle converged", "neighbours_at_the_top_Å": "C 2.03, H 2.05, Si 2.32, O 2.45", "next_site_eV": 0.49, "neighbours_there_Å": "H 1.96, C 2.03, Si 2.24, O 2.52", "guest_moves_Å": 2.3, "film's_largest_move_Å": 2.9, "lesser_sites_passed": 2}, {"top_eV": 2.46, "top_is": "the highest point of a pull or a band, as no saddle converged", "neighbours_at_the_top_Å": "H 1.55, H 1.85, H 2.02, C 2.06", "next_site_eV": 0.73, "neighbours_there_Å": "H 1.54, H 1.95, C 2.02, O 2.53", "guest_moves_Å": 3.1, "film's_largest_move_Å": 2.6, "lesser_sites_passed": 1}, {"top_eV": 1.94, "top_is": "the highest point of a pull or a band, as no saddle converged", "neighbours_at_the_top_Å": "H 1.54, C 2.05, O 2.34", "next_site_eV": 1.47, "neighbours_there_Å": "H 1.55, C 2.07, H 2.08, H 2.08, O 2.41", "guest_moves_Å": 3.8, "film's_largest_move_Å": 3.1, "lesser_sites_passed": 3}], "film's_bonds_changed_at_the_end": {"broken": {"C–H": 1}, "made": {"Si–C": 1, "C–H": 1}}, "lasting_change_in_the_film_eV": -0.63}}}, "doubts": ["Some of these results are doubtful; see the notes after them."], "notes_on_the_results": {"doubts": ["The highest top in cell 1 is the highest point of a pull or a band, as no saddle converged, so it's rough.", "The highest top in cell 3 is the highest point of a pull or a band, as no saddle converged, so it's rough."]}, "run_times": ["further relaxations at one charge, in r²SCAN at the searches' cutoff, in our DFT code, 3 runs (144 atoms): 215 to 219 s each on one H100.", "a stretch of the search for hops, in r²SCAN at the searches' cutoff, in our DFT code, 6 runs (144 atoms): 627 to 3,395 s each on one H100.", "searches for saddles and their ends with a learned potential, and not DFT, 6 runs (144 atoms): 1,066 to 1,328 s each on one shared H100.", "bands that could complete a lower chain, in r²SCAN at the searches' cutoff, in our DFT code, 2 runs (144 atoms): 107 to 161 s each on one H100.", "single points in r²SCAN, with the search for lower states, in our DFT code, 10 runs (143 to 144 atoms): 109 to 1,090 s each on 8 vCPUs (AMD EPYC, AMD EPYC 9755, Intel Xeon).", "single points in r²SCAN, then r²SCAN+rVV10, then PBEsol, with the search for lower states, in our DFT code, 6 runs (144 atoms): 127 to 431 s each on 8 vCPUs (AMD EPYC, AMD EPYC 9755, Intel Xeon).", "single points in HSE06, then DD-PBE0, with the search for lower states, in our DFT code, 6 runs (144 atoms): 27 to 40 s each on one H100.", "relaxations of the film with the guest taken out, in r²SCAN at the searches' cutoff, in our DFT code, 3 runs (143 atoms): 420 to 1,263 s each on 4 vCPUs (AMD EPYC 9755, Intel Xeon)."]}